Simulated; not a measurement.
{"formula": "BaTiO3", "space_group": "P4mm", "property": "relaxed structure and ground state", "method": {"name": "HSEsol", "program": "dft", "in_general": "The crystal is relaxed with density functional theory in a plane-wave PAW code, using HSEsol, a hybrid of PBEsol with a quarter of exact exchange at short range, with spin. DFT starts from a learned potential's guess (PET-MAD or PET-OMat) where that lies near the starting structure, and from the starting structure too where the guess goes far. A few collinear magnetic orders are tried wherever a moment survives, and the relaxation keeps the starting symmetry unless such an order lowers it. All this is at 0 K, for perfectly ordered crystals, without zero-point energy, spin–orbit coupling, a Hubbard U or long-range dispersion forces. Here r²SCAN relaxes each crystal first and searches its magnetic orders. HSEsol then relaxes it again on a coarser k-mesh, and its energy is corrected to the usual mesh by the change that r²SCAN shows between the two. In HSE06, where we tested it, that leaves an error of about 2 meV per atom in an insulator, and up to 20 in a metal. Where both functionals give a crystal no moments and a gap of over 0.15 eV, and r²SCAN shows that the coarser mesh displaces its structure, that is corrected in the same way.", "caveats": ["HSEsol keeps HSE06's screening length, which HSE06's authors chose partly by its agreement with 13 solids' measured band gaps, and this crystal may have been among them."]}, "structure": {"cell": {"a": 3.931, "c": 4.031}, "sites": [["Ba", "1a", 0, 0, 0], ["Ti", "1b", 0.5, 0.5, 0.4833], ["O", "1b", 0.5, 0.5, 0.0329], ["O", "2c", 0.5, 0, 0.519]], "relaxed_in": "HSEsol", "starting_structure": "a measured one from the Crystallography Open Database", "before_relaxation": {"space_group": "P4mm", "cell": {"a": 3.99, "c": 4.023}, "sites": [["Ba", "1a", 0, 0, 0], ["Ti", "1b", 0.5, 0.5, 0.478], ["O", "1b", 0.5, 0.5, 0.021], ["O", "2c", 0.5, 0, 0.512]]}}, "values": {"volume_Å3_per_atom": 12.46, "density_g_per_cm3": 6.22, "formation_energy_eV_per_atom": -3.346, "band_gap_eV": 3.34, "least_direct_gap_eV": 3.72, "magnetic_order": "none"}, "measured": ["Measured at 298 K: a = 3.990 Å and c = 4.023 Å (Aimi et al., Journal of the Ceramic Society of Japan, 2020; COD 1559964). The relaxed volume is 2.7% smaller. In the measured cell, the relaxed fractional coordinates put every atom within 0.03 Å of its measured place."], "notes_on_the_results": {"notes": ["Relaxed BaTiO₃: space group P4mm, 5 atoms in the primitive cell, 12.46 Å³ per atom, 6.22 g/cm³", "Neighbours: Ba has 12 O (4 at 2.76, 4 at 2.78 and 4 at 2.87 Å) [BaO₁₂ cuboctahedron]. Ti has 6 O (1 at 1.82, 4 at 1.97 and 1 at 2.21 Å) [TiO₆ octahedron, uneven bonds, angles 86 to 94°]. O1 has 2 Ti at 1.82 and 2.21 Å (180° apart) and 4 Ba at 2.78 Å. O2 has 2 Ti at 1.97 Å (172° apart) and 4 Ba (2 at 2.76 and 2 at 2.87 Å). The shortest Ba–Ti distance is 3.39 Å, Ba–Ba 3.93 Å and Ti–Ti 3.93 Å.", "Formation energy: −3.346 eV per atom, from bcc Ba (space group Im-3m), ω-Ti (space group P6/mmm, ferrimagnetic in the lowest state that our search found in HSEsol, unlike the real metal; HSEsol puts this form 27 meV per atom lower than hcp Ti) and O₂ molecules.", "Magnetism: no moments.", "r²SCAN had relaxed the crystal to 12.98 Å³ per atom.", "Band gap (HSEsol): 3.34 eV, indirect, from A to Γ. The least direct gap is 3.72 eV, at Γ. On this structure r²SCAN's gap is 2.31 eV, and its least direct gap is 2.70 eV."]}, "run_times": {"this_calculation": ["r²SCAN single point, 4 runs (5 atoms): from 3 s (5×5×5 k-mesh) to 8 s (588 k-points) on 4 vCPUs, summing to 23 s.", "r²SCAN relaxation (5 atoms, 128 k-points, 6 steps): 14 s on 4 vCPUs (Intel Xeon).", "HSEsol relaxation (5 atoms, 5×5×5 k-mesh, 10 steps): 79 s on 16 vCPUs (AMD EPYC).", "r²SCAN single point with band energies, 4 runs (5 atoms, 128 k-points): from 3 s (bands at 5 k-points) to 6 s (bands at 109 k-points) on 4 vCPUs (AMD EPYC), summing to 16 s.", "HSEsol single point with band energies (5 atoms, 128 k-points, bands at 5 k-points): 24 s on 16 vCPUs (AMD EPYC).", "Together these used 31 vCPU-minutes."]}}